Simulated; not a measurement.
{"formula": "LaRhAs2", "space_group": "R-3m", "property": "band gap", "method": {"name": "HSE06, without phonons or spin–orbit coupling", "program": "dft", "known_error": "In our tests HSE06 closed several narrow gaps, of up to 0.3 eV, and an optical one of 0.75 eV. A zero can also be false where the real crystal has a lower symmetry."}, "caution": "The crystal's structure or ground state is in some doubt; see the notes after the results.", "structure": {"cell": {"a": 4.075, "c": 17.234}, "sites": [["La", "3a", 0, 0, 0], ["Rh", "3b", 0, 0, 0.5], ["As", "6c", 0, 0, 0.2266]], "relaxed_in": "r²SCAN", "starting_structure": "a calculated one from the Alexandria database"}, "values": {"band_gap_eV": 0.0}, "ground_state": {"method": "r²SCAN", "program": "dft", "energy_above_hull_meV_per_atom": 91, "band_gap_eV": 0.0, "magnetic_order": "none"}, "notes_on_the_results": {"notes": ["The valence and conduction bands overlap, by at least 0.18 eV.", "The remaining notes are on the crystal's structure and ground state.", "Another structure of this formula, one from Alexandria in space group Cmcm, lies 24 meV per atom below the crystal.", "The ground state's bands, in r²SCAN, touch or overlap only slightly, and that functional can close a real gap."]}, "run_times": {"this_property": ["HSE06 single point with band energies (4 atoms, 196 k-points, bands at 5 k-points): 14 s on 16 vCPUs (Intel Xeon)."]}}